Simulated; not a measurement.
{"material": "MgEr on c-BN(110)", "family": "contacts to nitride semiconductors", "design": {"semiconductor": "c-BN", "face": "(110)", "contact": "MgEr"}, "name": "MgEr on c-BN(110)", "semiconductor": "c-BN", "semiconductor_face": "(110)", "contact": "MgEr", "contact_structure": "relaxed from COD 1524576", "contact_space_group": "Pm-3m", "spin": "none, so any magnetic order is left out", "terminating_element": null, "segregated_element": null, "method": "Periodic cells of alternating semiconductor and contact, each with two interfaces and its own orientation of the contact, which takes the strain. The learned potential PET-MAD chose each cell's endings and arrangement. Our DFT code then relaxed all but the semiconductor's middle in r²SCAN (PAW, 480 eV). A barrier joins r²SCAN's Fermi level to the bulk's HSE06 band edges through the electrostatic potential in that middle, with spin–orbit coupling in the valence edge. It and the interface energy are means of the cell's two interfaces. The interface energy is against the bulk semiconductor and the strained contact, whose strain energy is the learned potential's, at the chemical potentials given, which are in the middle of any range that is left free, and against the pure element for any added atoms. That with no reservoir has each cell at the potentials that favour it least, of those that the two crystals allow. A relaxation has settled once its forces are under 0.12 eV/Å and the next step promises under 0.03 eV, or once they are under 0.35 eV/Å and two steps have gained under 0.03 eV.", "check_against_measurements": {"summary": "This method failed its comparison with measurements on such contacts. Against published electron barriers of 13 contacts on GaN and AlN, it was 1.16 eV off (root mean square), though studies of n-type and p-type layers differ by more than that among themselves. Within one study, the difference between two contacts was 1.00 eV off, which is worse than the 0.42 eV of predicting none. AlGaN₂, BN, most compounds and interface energies are unchecked. That comparison came before the search was made to favour stoichiometric faces, and a rerun of most of its cases was still worse than predicting none. The calculated gaps of GaN and AlN are 3.15 and 5.61 eV, against a measured 3.43 (Liu et al., MRS Proceedings) and 6.02 (Physical Review B 82, 075208, 2010). So these values are this method's, and aren't known to be a real contact's.", "properties": {}}, "known_limit": "Where our DFT code holds a lanthanide's 4f shell in the core, it uses pslibrary's PAW files with an added f projector. That projector was set by agreement with VASP, so a repeat in VASP isn't wholly independent.", "notes": ["the 4f electrons of Er are held in the core, as for a trivalent atom", "every interface is clean and at 0 K; the search lets the outer 3 to 4 Å of each crystal mix, which for a reactive metal can take up most or all of the contact, as that may be only 11 Å thick", "the search is short and can miss the lowest arrangement, and the barriers have no image lowering or band bending", "the k-mesh is shifted to leave out the zone's centre, so states at a band's very edge aren't sampled; a negative barrier means that the Fermi level lies in the band, and its size is rough", "VASP supplied the band edges' small steps from the k-mesh to the true extrema, and the spin–orbit shift", "the learned potential was given Y in place of Er", "in choosing the cells, any more or less N than a stoichiometric face has was priced at whichever end of the semiconductor's range of chemical potentials favours it least"], "caution": "Some of these results are doubtful; see the notes after them.", "electron_barrier_eV": 3.19, "hole_barrier_eV": 2.59, "hse06_band_gap_eV": 5.78, "interface_energy_J_per_m2": 1.69, "interface_energy_with_no_reservoir_J_per_m2": 2.13, "values_are": "means over the cells", "cells_without_a_result": 0, "barrier_standard_error_eV": 0.32, "barrier_standard_error_is": "from these cells' scatter", "chemical_potentials_against_the_elements_eV": {"B": -1.32, "N": -1.32, "Mg": -0.09, "Er": -0.09}, "cells": [{"contact_face": "(100)", "contact_strains_percent": [1.9, -4.0], "area_angstrom2": 55.4, "formula": "B91Er16Mg12N93", "electron_barrier_eV": 2.87, "hole_barrier_eV": 2.91, "interface_energy_J_per_m2": 1.59, "rough_electron_barriers_at_the_semiconductors_upper_and_lower_faces_from_the_field_in_its_middle_eV": [2.99, 2.75], "k_mesh": [4, 4, 1], "largest_force_eV_per_angstrom": 0.253, "relaxation_settled": false, "thickest_mixed_layer_angstrom": 0.0, "contact_atoms": 28, "contact_atoms_over_3.6_angstrom_from_the_semiconductors": 16, "structure_from_the_learned_potential": {"lattice_angstrom": [[0.0, 7.227, 0.0], [-7.665, 0.0, 0.0], [-1.289, -3.407, 33.777]], "species": ["Mg", "Mg", "Mg", "Mg", "Er", "Er", "Er", "Er", "N", "N", "B", "B", "N", "N", "N", "N", "N", "N", "B", "B", "B", "B", "N", "N", "N", "N", "N", "N", "B", "B", "B", "B", "B", "B", "B", "B", "N", "N", "N", "N", "N", "N", "B", "B", "B", "B", "N", "N", "B", "B", "B", "B", "N", "N", "N", "B", "N", "B", "B", "B", "N", "N", "N", "N", "N", "N", "B", "B", "B", "B", "N", "N", "N", "N", "N", "N", "B", "B", "B", "B", "B", "B", "N", "N", "N", "N", "N", "N", "B", "B", "B", "B", "B", "B", "N", "N", "N", "N", "N", "N", "B", "B", "B", "B", "B", "B", "N", "N", "N", "N", "N", "N", "B", "B", "B", "B", "B", "B", "N", "N", "N", "N", "N", "N", "B", "B", "B", "B", "B", "B", "N", "N", "N", "N", "N", "N", "B", "B", "B", "B", "B", "B", "B", "N", "N", "N", "N", "N", "B", "B", "B", "B", "B", "N", "B", "B", "B", "N", "N", "B", "N", "N", "N", "B", "N", "B", "B", "B", "B", "N", "N", "B", "B", "N", "B", "N", "N", "N", "B", "B", "B", "B", "B", "N", "N", "N", "N", "N", "N", "B", "B", "N", "Er", "Er", "Er", "Er", "Mg", "Mg", "Mg", "Mg", "Er", "Er", "Er", "Er", "Mg", "Mg", "Mg", "Mg", "Er", "Er", "Er", "Er"], "cartesian_positions_angstrom": [[-3.808, 1.509, -13.614], [-3.807, 5.11, -13.609], [-7.657, 5.111, -13.652], [-7.657, 1.481, -13.649], [-5.575, 6.923, -11.665], [-2.051, 6.928, -11.654], [-5.579, 3.309, -11.664], [-2.047, 3.313, -11.652], [-3.835, 1.293, -11.25], [-3.834, 4.906, -11.251], [-3.833, 1.816, -9.729], [-3.838, 5.432, -9.73], [-0.002, 6.248, -9.626], [-0.007, 2.638, -9.625], [-5.148, 6.268, -9.534], [-2.531, 6.265, -9.539], [-2.529, 2.648, -9.537], [-5.143, 2.647, -9.536], [-1.271, 1.941, -9.33], [-1.271, 5.558, -9.329], [-6.406, 1.95, -9.33], [-6.402, 5.557, -9.32], [-3.84, 0.853, -8.364], [-3.836, 4.474, -8.362], [-1.277, 4.473, -8.309], [-1.28, 0.863, -8.303], [-6.397, 4.472, -8.303], [-6.4, 0.874, -8.308], [-5.103, -0.021, -8.293], [-2.578, -0.026, -8.298], [-5.09, 3.586, -8.295], [-2.579, 3.588, -8.299], [-0.006, 3.616, -8.275], [-0.005, 0.007, -8.279], [-3.836, 1.778, -7.046], [-3.84, 5.392, -7.04], [-0.006, 2.696, -7.021], [-5.116, 6.303, -7.019], [-2.562, 2.691, -7.021], [-5.111, 2.692, -7.013], [-0.008, 6.31, -7.022], [-2.562, 6.301, -7.022], [-6.389, 5.411, -6.973], [-1.288, 5.409, -6.979], [-6.386, 1.804, -6.974], [-1.288, 1.802, -6.977], [-3.832, 0.892, -5.761], [-3.837, 4.506, -5.758], [-5.105, -0.009, -5.735], [-2.563, 3.606, -5.733], [-5.109, 3.608, -5.73], [-2.562, -0.015, -5.734], [-1.28, 4.509, -5.742], [-6.391, 4.508, -5.738], [-6.389, 0.895, -5.743], [-0.002, 3.615, -5.724], [-1.282, 0.896, -5.743], [-0.002, -0.002, -5.72], [-3.83, 5.418, -4.464], [-3.836, 1.803, -4.465], [-5.11, 6.32, -4.469], [-2.552, 6.319, -4.465], [0.003, 2.703, -4.469], [-7.662, 6.316, -4.465], [-2.559, 2.706, -4.468], [-5.111, 2.709, -4.467], [-6.383, 5.416, -4.454], [-1.276, 5.415, -4.454], [-6.381, 1.802, -4.455], [-1.281, 1.805, -4.453], [-1.278, 4.517, -3.194], [-1.278, 0.903, -3.194], [-6.387, 4.517, -3.194], [-6.387, 0.903, -3.194], [-3.832, 4.517, -3.194], [-3.832, 0.903, -3.194], [0.0, 0.0, -3.194], [0.0, 3.613, -3.194], [-5.11, 0.0, -3.194], [-5.11, 3.613, -3.194], [-2.555, 0.0, -3.194], [-2.555, 3.613, -3.194], [0.0, 6.323, -1.916], [0.0, 2.71, -1.916], [-5.11, 6.323, -1.916], [-5.11, 2.71, -1.916], [-2.555, 6.323, -1.916], [-2.555, 2.71, -1.916], [-6.387, 1.807, -1.916], [-6.387, 5.42, -1.916], [-3.832, 1.807, -1.916], [-3.832, 5.42, -1.916], [-1.278, 1.807, -1.916], [-1.278, 5.42, -1.916], [-6.387, 0.903, -0.639], [-6.387, 4.517, -0.639], [-3.832, 0.903, -0.639], [-3.832, 4.517, -0.639], [-1.278, 0.903, -0.639], [-1.278, 4.517, -0.639], [-5.11, 3.613, -0.639], [-5.11, 7.227, -0.639], [-2.555, 3.613, -0.639], [-2.555, 7.227, -0.639], [0.0, 3.613, -0.639], [0.0, 7.227, -0.639], [-5.11, 2.71, 0.639], [-5.11, 6.323, 0.639], [-2.555, 2.71, 0.639], [-2.555, 6.323, 0.639], [-7.665, 2.71, 0.639], [-7.665, 6.323, 0.639], [-3.832, 5.42, 0.639], [-3.832, 1.807, 0.639], [-1.278, 5.42, 0.639], [-1.278, 1.807, 0.639], [-6.387, 5.42, 0.639], [-6.387, 1.807, 0.639], [-3.832, 4.517, 1.916], [-3.832, 0.903, 1.916], [-1.278, 4.517, 1.916], [-1.278, 0.903, 1.916], [-6.387, 4.517, 1.916], [-6.387, 0.903, 1.916], [-2.555, 0.0, 1.916], [-2.555, 3.613, 1.916], [0.0, 0.0, 1.916], [0.0, 3.613, 1.916], [-5.11, 0.0, 1.916], [-5.11, 3.613, 1.916], [-2.555, 6.323, 3.194], [-2.555, 2.71, 3.194], [0.0, 6.323, 3.194], [0.0, 2.71, 3.194], [-5.11, 6.323, 3.194], [-5.11, 2.71, 3.194], [-1.278, 1.807, 3.194], [-1.278, 5.42, 3.194], [-6.387, 1.807, 3.194], [-6.387, 5.42, 3.194], [-3.832, 1.807, 3.194], [-3.832, 5.42, 3.194], [-5.107, 3.617, 4.447], [-3.833, 0.895, 4.465], [-6.385, 4.513, 4.466], [-1.281, 4.512, 4.47], [-6.387, 0.898, 4.466], [-3.833, 4.52, 4.472], [-0.001, 3.609, 4.458], [-2.556, 3.607, 4.461], [-2.547, 0.003, 4.456], [-0.001, -0.001, 4.46], [-5.111, -0.001, 4.459], [-1.274, 0.902, 4.485], [-1.277, 5.42, 5.711], [-3.828, 1.805, 5.7], [-6.391, 1.802, 5.705], [-5.111, 2.698, 5.736], [-2.556, 2.699, 5.749], [-6.387, 5.416, 5.725], [0.001, 2.699, 5.746], [-2.548, 6.322, 5.744], [-0.005, 6.319, 5.75], [-3.833, 5.426, 5.729], [-5.114, 6.324, 5.753], [-1.276, 1.789, 5.772], [-2.563, 3.597, 7.009], [-5.114, 3.622, 6.982], [-7.66, 3.593, 7.007], [-6.38, 4.485, 7.016], [-3.849, 4.486, 7.012], [-0.015, -0.014, 7.026], [-2.539, -0.014, 7.027], [-1.277, 4.477, 7.035], [-5.108, 0.005, 7.027], [-3.824, 0.864, 7.035], [-6.395, 0.855, 7.032], [-1.274, 0.864, 7.098], [-1.275, 5.564, 8.067], [-6.391, 1.947, 8.056], [-3.835, 1.956, 8.055], [-6.373, 5.415, 8.245], [-3.845, 5.411, 8.245], [-2.586, 2.705, 8.268], [-7.642, 2.7, 8.264], [-5.109, 6.349, 8.287], [-7.659, 6.235, 8.298], [-5.113, 2.637, 8.295], [-2.559, 6.231, 8.3], [-1.281, 1.886, 8.524], [-5.108, 5.362, 9.518], [-1.28, 1.304, 9.994], [-6.846, 3.488, 10.276], [-3.369, 3.496, 10.282], [-7.112, 7.139, 10.353], [-3.104, -0.092, 10.36], [-1.273, 1.795, 12.175], [-5.111, 5.402, 12.327], [-1.273, 5.202, 12.272], [-5.106, 1.646, 12.38], [-7.097, 7.118, 14.292], [-3.122, 7.118, 14.291], [-7.033, 3.499, 14.283], [-3.185, 3.501, 14.284], [-1.272, 1.723, 16.301], [-5.108, 1.672, 16.181], [-1.271, 5.277, 16.28], [-5.109, 5.334, 16.21], [-7.002, 7.117, 18.194], [-3.216, 7.114, 18.189], [-6.979, 3.502, 18.195], [-3.24, 3.5, 18.189]]}, "structure_relaxed_in_r2scan": {"lattice_angstrom": [[0.0, 7.227, 0.0], [-7.665, 0.0, 0.0], [-1.417, -3.405, 33.33]], "species": ["Mg", "Mg", "Mg", "Mg", "Er", "Er", "Er", "Er", "N", "N", "B", "B", "N", "N", "N", "N", "N", "N", "B", "B", "B", "B", "N", "N", "N", "N", "N", "N", "B", "B", "B", "B", "B", "B", "B", "B", "N", "N", "N", "N", "N", "N", "B", "B", "B", "B", "N", "N", "B", "B", "B", "B", "N", "N", "N", "B", "N", "B", "B", "B", "N", "N", "N", "N", "N", "N", "B", "B", "B", "B", "N", "N", "N", "N", "N", "N", "B", "B", "B", "B", "B", "B", "N", "N", "N", "N", "N", "N", "B", "B", "B", "B", "B", "B", "N", "N", "N", "N", "N", "N", "B", "B", "B", "B", "B", "B", "N", "N", "N", "N", "N", "N", "B", "B", "B", "B", "B", "B", "N", "N", "N", "N", "N", "N", "B", "B", "B", "B", "B", "B", "N", "N", "N", "N", "N", "N", "B", "B", "B", "B", "B", "B", "B", "N", "N", "N", "N", "N", "B", "B", "B", "B", "B", "N", "B", "B", "B", "N", "N", "B", "N", "N", "N", "B", "N", "B", "B", "B", "B", "N", "N", "B", "B", "N", "B", "N", "N", "N", "B", "B", "B", "B", "B", "N", "N", "N", "N", "N", "N", "B", "B", "N", "Er", "Er", "Er", "Er", "Mg", "Mg", "Mg", "Mg", "Er", "Er", "Er", "Er", "Mg", "Mg", "Mg", "Mg", "Er", "Er", "Er", "Er"], "cartesian_positions_angstrom": [[-3.592, 1.517, -13.491], [-3.594, 5.116, -13.479], [-7.554, 5.142, -13.581], [-7.559, 1.493, -13.546], [-5.333, 6.903, -11.684], [-1.904, 6.998, -11.537], [-5.335, 3.282, -11.684], [-1.901, 3.369, -11.542], [-3.839, 1.33, -11.236], [-3.836, 4.941, -11.238], [-3.816, 1.859, -9.739], [-3.819, 5.464, -9.738], [0.002, 6.288, -9.58], [0.008, 2.69, -9.575], [-5.144, 6.294, -9.545], [-2.528, 6.296, -9.524], [-2.529, 2.692, -9.525], [-5.143, 2.685, -9.544], [-1.27, 1.894, -9.455], [-1.271, 5.532, -9.392], [-6.405, 2.003, -9.305], [-6.404, 5.609, -9.305], [-3.832, 0.884, -8.359], [-3.831, 4.5, -8.355], [-1.275, 4.498, -8.296], [-1.273, 0.889, -8.305], [-6.393, 4.513, -8.306], [-6.395, 0.899, -8.31], [-5.089, 0.013, -8.322], [-2.567, -0.001, -8.321], [-5.087, 3.628, -8.32], [-2.571, 3.605, -8.323], [-0.007, 3.629, -8.309], [-0.01, 0.02, -8.309], [-3.831, 1.8, -7.058], [-3.83, 5.414, -7.055], [-0.0, 2.713, -7.015], [-5.109, 6.326, -7.022], [-2.558, 2.704, -7.018], [-5.109, 2.713, -7.023], [-0.001, 6.328, -7.014], [-2.557, 6.319, -7.019], [-6.385, 5.436, -6.989], [-1.284, 5.425, -7.002], [-6.385, 1.823, -6.988], [-1.284, 1.81, -7.011], [-3.833, 0.902, -5.758], [-3.834, 4.513, -5.757], [-5.102, -0.0, -5.749], [-2.561, 3.607, -5.75], [-5.104, 3.612, -5.749], [-2.562, -0.005, -5.75], [-1.279, 4.515, -5.741], [-6.388, 4.517, -5.743], [-6.388, 0.903, -5.743], [-0.004, 3.614, -5.741], [-1.28, 0.902, -5.743], [-0.004, 0.004, -5.74], [-3.833, 5.42, -4.475], [-3.833, 1.806, -4.475], [-5.11, 6.325, -4.471], [-2.557, 6.324, -4.469], [-0.001, 2.71, -4.468], [-7.666, 6.324, -4.468], [-2.558, 2.709, -4.468], [-5.11, 2.711, -4.47], [-6.386, 5.422, -4.465], [-1.281, 5.421, -4.466], [-6.386, 1.809, -4.465], [-1.281, 1.807, -4.467], [-1.278, 4.517, -3.194], [-1.278, 0.903, -3.194], [-6.387, 4.517, -3.194], [-6.387, 0.903, -3.194], [-3.832, 4.517, -3.194], [-3.832, 0.903, -3.194], [0.0, 0.0, -3.194], [0.0, 3.613, -3.194], [-5.11, 0.0, -3.194], [-5.11, 3.613, -3.194], [-2.555, 0.0, -3.194], [-2.555, 3.613, -3.194], [0.0, 6.323, -1.916], [0.0, 2.71, -1.916], [-5.11, 6.323, -1.916], [-5.11, 2.71, -1.916], [-2.555, 6.323, -1.916], [-2.555, 2.71, -1.916], [-6.387, 1.807, -1.916], [-6.387, 5.42, -1.916], [-3.832, 1.807, -1.916], [-3.832, 5.42, -1.916], [-1.278, 1.807, -1.916], [-1.278, 5.42, -1.916], [-6.387, 0.903, -0.639], [-6.387, 4.517, -0.639], [-3.832, 0.903, -0.639], [-3.832, 4.517, -0.639], [-1.278, 0.903, -0.639], [-1.278, 4.517, -0.639], [-5.11, 3.613, -0.639], [-5.11, 7.227, -0.639], [-2.555, 3.613, -0.639], [-2.555, 7.227, -0.639], [0.0, 3.613, -0.639], [0.0, 7.227, -0.639], [-5.11, 2.71, 0.639], [-5.11, 6.323, 0.639], [-2.555, 2.71, 0.639], [-2.555, 6.323, 0.639], [-7.665, 2.71, 0.639], [-7.665, 6.323, 0.639], [-3.832, 5.42, 0.639], [-3.832, 1.807, 0.639], [-1.278, 5.42, 0.639], [-1.278, 1.807, 0.639], [-6.387, 5.42, 0.639], [-6.387, 1.807, 0.639], [-3.832, 4.517, 1.916], [-3.832, 0.903, 1.916], [-1.278, 4.517, 1.916], [-1.278, 0.903, 1.916], [-6.387, 4.517, 1.916], [-6.387, 0.903, 1.916], [-2.555, 0.0, 1.916], [-2.555, 3.613, 1.916], [0.0, 0.0, 1.916], [0.0, 3.613, 1.916], [-5.11, 0.0, 1.916], [-5.11, 3.613, 1.916], [-2.555, 6.323, 3.194], [-2.555, 2.71, 3.194], [0.0, 6.323, 3.194], [0.0, 2.71, 3.194], [-5.11, 6.323, 3.194], [-5.11, 2.71, 3.194], [-1.278, 1.807, 3.194], [-1.278, 5.42, 3.194], [-6.387, 1.807, 3.194], [-6.387, 5.42, 3.194], [-3.832, 1.807, 3.194], [-3.832, 5.42, 3.194], [-5.109, 3.615, 4.467], [-3.832, 0.902, 4.469], [-6.386, 4.516, 4.468], [-1.278, 4.516, 4.469], [-6.389, 0.902, 4.469], [-3.832, 4.518, 4.469], [-0.001, 3.611, 4.47], [-2.554, 3.61, 4.47], [-2.553, 0.001, 4.472], [-0.003, -0.001, 4.474], [-5.111, -0.0, 4.474], [-1.277, 0.901, 4.48], [-1.278, 5.431, 5.728], [-3.826, 1.816, 5.728], [-6.396, 1.813, 5.734], [-5.111, 2.703, 5.739], [-2.552, 2.711, 5.742], [-6.384, 5.423, 5.746], [-0.002, 2.712, 5.741], [-2.555, 6.326, 5.744], [-0.0, 6.324, 5.747], [-3.836, 5.424, 5.747], [-5.11, 6.334, 5.756], [-1.276, 1.8, 5.784], [-2.562, 3.619, 7.026], [-5.109, 3.615, 7.026], [-7.655, 3.616, 7.029], [-6.371, 4.502, 7.014], [-3.847, 4.503, 7.013], [-0.013, 0.01, 7.05], [-2.54, 0.009, 7.049], [-1.277, 4.506, 7.033], [-5.112, 0.036, 7.046], [-3.826, 0.898, 7.036], [-6.395, 0.897, 7.039], [-1.278, 0.888, 7.085], [-1.277, 5.563, 8.102], [-6.383, 1.922, 8.177], [-3.84, 1.945, 8.138], [-6.354, 5.426, 8.252], [-3.864, 5.428, 8.251], [-2.576, 2.735, 8.265], [-7.646, 2.737, 8.264], [-5.108, 6.357, 8.28], [-7.66, 6.246, 8.29], [-5.108, 2.676, 8.303], [-2.558, 6.248, 8.289], [-1.276, 1.92, 8.5], [-5.108, 5.392, 9.557], [-1.281, 1.34, 9.948], [-6.883, 3.442, 10.245], [-3.324, 3.452, 10.247], [-7.162, 7.18, 10.283], [-3.051, -0.053, 10.287], [-1.284, 1.782, 12.103], [-5.105, 5.408, 12.195], [-1.282, 5.236, 12.213], [-5.1, 1.659, 12.299], [-7.139, 7.149, 14.13], [-3.082, 7.148, 14.159], [-7.038, 3.504, 14.115], [-3.183, 3.503, 14.146], [-1.245, 1.757, 16.113], [-5.13, 1.678, 15.948], [-1.247, 5.281, 16.07], [-5.13, 5.361, 15.965], [-6.973, 7.126, 17.955], [-3.223, 7.123, 17.879], [-6.931, 3.538, 17.949], [-3.263, 3.53, 17.869]]}}, {"contact_face": "(100)", "contact_strains_percent": [1.9, -4.0], "area_angstrom2": 55.4, "formula": "B91Er16Mg12N93", "electron_barrier_eV": 3.51, "hole_barrier_eV": 2.27, "interface_energy_J_per_m2": 1.79, "rough_electron_barriers_at_the_semiconductors_upper_and_lower_faces_from_the_field_in_its_middle_eV": [3.73, 3.29], "k_mesh": [6, 4, 1], "largest_force_eV_per_angstrom": 0.277, "relaxation_settled": true, "thickest_mixed_layer_angstrom": 0.0, "contact_atoms": 28, "contact_atoms_over_3.6_angstrom_from_the_semiconductors": 18, "structure_from_the_learned_potential": {"lattice_angstrom": [[5.11, 0.0, 0.0], [0.0, 10.84, 0.0], [1.23, 3.601, 34.219]], "species": ["Mg", "Mg", "Mg", "Mg", "Er", "Er", "Er", "Er", "N", "N", "N", "N", "N", "N", "B", "B", "B", "B", "B", "B", "N", "N", "B", "B", "N", "N", "N", "B", "B", "N", "B", "N", "B", "N", "N", "N", "N", "N", "B", "B", "B", "B", "B", "B", "B", "B", "N", "N", "N", "B", "N", "B", "N", "N", "B", "N", "N", "B", "N", "N", "N", "B", "B", "B", "N", "B", "N", "N", "N", "N", "N", "N", "B", "B", "B", "B", "B", "B", "N", "N", "N", "N", "N", "N", "B", "B", "B", "B", "B", "B", "N", "N", "N", "N", "N", "N", "B", "B", "B", "B", "B", "B", "N", "N", "N", "N", "N", "N", "B", "B", "B", "B", "B", "B", "N", "N", "N", "N", "N", "N", "B", "B", "B", "B", "B", "B", "N", "N", "N", "N", "N", "N", "B", "B", "B", "B", "B", "B", "N", "B", "N", "B", "B", "N", "N", "N", "B", "N", "B", "B", "N", "B", "N", "B", "N", "B", "N", "N", "B", "B", "B", "N", "B", "B", "N", "N", "B", "N", "N", "B", "B", "N", "N", "B", "B", "N", "N", "B", "B", "B", "N", "N", "N", "B", "B", "N", "B", "B", "N", "N", "N", "B", "Er", "Er", "Er", "Er", "Mg", "Mg", "Mg", "Mg", "Er", "Er", "Er", "Er", "Mg", "Mg", "Mg", "Mg", "Er", "Er", "Er", "Er"], "cartesian_positions_angstrom": [[1.28, 6.354, -13.635], [3.834, 3.557, -13.532], [3.835, 9.147, -13.344], [1.28, 0.77, -13.284], [3.833, 6.338, -11.808], [1.279, 3.628, -11.409], [1.273, 8.633, -10.576], [3.83, 1.11, -10.529], [2.479, 2.742, -9.662], [0.073, 2.74, -9.667], [2.57, 6.199, -9.682], [5.102, 6.201, -9.681], [5.031, 10.034, -9.645], [2.629, 10.033, -9.643], [3.831, 9.308, -9.389], [1.281, 5.558, -9.352], [1.276, 2.023, -9.343], [3.836, 5.54, -9.315], [2.566, 3.564, -8.341], [5.098, 3.56, -8.344], [3.834, 8.126, -8.342], [3.834, 4.468, -8.319], [5.095, 0.009, -8.312], [2.566, 0.01, -8.307], [1.274, 0.91, -8.321], [1.274, 4.511, -8.303], [1.279, 8.041, -8.277], [2.545, 7.274, -8.22], [0.013, 7.271, -8.227], [3.831, 0.841, -8.217], [3.831, 1.765, -7.039], [2.556, 2.697, -7.035], [1.28, 9.011, -7.028], [5.104, 2.698, -7.036], [2.539, 9.909, -7.017], [0.019, 9.91, -7.021], [2.571, 6.309, -7.014], [5.09, 6.308, -7.018], [1.276, 1.806, -7.006], [1.277, 5.419, -6.984], [3.834, 9.057, -6.983], [3.832, 5.399, -6.976], [2.552, 3.592, -5.75], [2.554, -0.013, -5.738], [0.001, 3.592, -5.75], [0.001, -0.017, -5.739], [1.275, 0.892, -5.75], [1.276, 4.504, -5.744], [3.833, 8.125, -5.739], [0.0, 7.227, -5.721], [3.831, 4.49, -5.742], [2.556, 7.23, -5.719], [1.277, 8.114, -5.733], [3.833, 0.887, -5.727], [3.832, 1.795, -4.466], [-0.001, 2.703, -4.473], [2.554, 2.704, -4.472], [1.278, 1.8, -4.467], [5.106, 6.316, -4.467], [2.551, 9.926, -4.464], [5.113, 9.928, -4.462], [1.277, 9.027, -4.459], [3.834, 9.037, -4.456], [1.278, 5.414, -4.46], [2.559, 6.314, -4.468], [3.835, 5.407, -4.461], [3.832, 4.517, -3.194], [3.832, 8.13, -3.194], [3.832, 0.903, -3.194], [1.278, 4.517, -3.194], [1.278, 8.13, -3.194], [1.278, 0.903, -3.194], [0.0, 7.227, -3.194], [0.0, 0.0, -3.194], [0.0, 3.613, -3.194], [2.555, 7.227, -3.194], [2.555, 0.0, -3.194], [2.555, 3.613, -3.194], [0.0, 6.323, -1.916], [0.0, 9.936, -1.916], [0.0, 2.71, -1.916], [2.555, 6.323, -1.916], [2.555, 9.936, -1.916], [2.555, 2.71, -1.916], [1.278, 9.033, -1.916], [1.278, 1.807, -1.916], [1.278, 5.42, -1.916], [3.832, 9.033, -1.916], [3.832, 1.807, -1.916], [3.832, 5.42, -1.916], [1.278, 8.13, -0.639], [1.278, 0.903, -0.639], [1.278, 4.517, -0.639], [3.832, 8.13, -0.639], [3.832, 0.903, -0.639], [3.832, 4.517, -0.639], [2.555, 0.0, -0.639], [2.555, 3.613, -0.639], [2.555, 7.227, -0.639], [5.11, 0.0, -0.639], [5.11, 3.613, -0.639], [5.11, 7.227, -0.639], [2.555, 9.936, 0.639], [2.555, 2.71, 0.639], [2.555, 6.323, 0.639], [0.0, 9.936, 0.639], [0.0, 2.71, 0.639], [0.0, 6.323, 0.639], [3.832, 1.807, 0.639], [3.832, 5.42, 0.639], [3.832, 9.033, 0.639], [1.278, 1.807, 0.639], [1.278, 5.42, 0.639], [1.278, 9.033, 0.639], [3.832, 0.903, 1.916], [3.832, 4.517, 1.916], [3.832, 8.13, 1.916], [1.278, 0.903, 1.916], [1.278, 4.517, 1.916], [1.278, 8.13, 1.916], [0.0, 3.613, 1.916], [0.0, 7.227, 1.916], [0.0, 0.0, 1.916], [2.555, 3.613, 1.916], [2.555, 7.227, 1.916], [2.555, 0.0, 1.916], [0.0, 2.71, 3.194], [0.0, 6.323, 3.194], [0.0, 9.936, 3.194], [2.555, 2.71, 3.194], [2.555, 6.323, 3.194], [2.555, 9.936, 3.194], [1.278, 5.42, 3.194], [1.278, 9.033, 3.194], [1.278, 1.807, 3.194], [3.832, 5.42, 3.194], [3.832, 9.033, 3.194], [3.832, 1.807, 3.194], [3.833, 4.511, 4.471], [2.557, 7.221, 4.455], [1.272, 8.12, 4.468], [2.56, 0.001, 4.45], [0.006, 0.0, 4.457], [1.282, 0.903, 4.472], [1.276, 4.515, 4.462], [3.834, 8.123, 4.476], [2.552, 3.609, 4.458], [3.836, 0.898, 4.47], [5.113, 3.608, 4.466], [-0.004, 7.222, 4.462], [2.558, 6.309, 5.714], [1.266, 9.039, 5.704], [5.11, 9.94, 5.728], [3.832, 5.406, 5.732], [2.553, 2.697, 5.743], [1.276, 5.404, 5.73], [5.109, 2.701, 5.749], [2.552, 9.93, 5.746], [1.274, 1.808, 5.748], [3.844, 9.027, 5.743], [3.838, 1.81, 5.744], [-0.002, 6.306, 5.756], [2.566, 0.054, 6.959], [2.569, 7.21, 6.99], [3.819, 4.5, 6.988], [1.271, 4.494, 6.989], [2.544, 3.615, 6.999], [3.84, 8.088, 7.018], [1.285, 8.089, 7.026], [5.116, 0.025, 7.021], [5.104, 7.193, 7.027], [1.29, 0.922, 7.037], [3.831, 0.919, 7.042], [5.103, 3.6, 7.051], [1.276, 9.18, 8.018], [2.541, 6.341, 8.195], [0.024, 9.854, 8.2], [3.678, 5.364, 8.27], [1.397, 5.362, 8.27], [3.894, 8.972, 8.298], [2.552, 9.873, 8.341], [2.533, 2.809, 8.362], [5.094, 2.747, 8.357], [3.852, 1.872, 8.391], [1.226, 1.874, 8.385], [0.009, 6.202, 8.451], [2.526, 0.192, 9.31], [2.539, 4.15, 9.313], [3.742, 0.887, 9.61], [1.32, 0.902, 9.607], [4.06, 8.205, 9.619], [4.946, 7.085, 9.741], [5.061, 4.375, 10.272], [2.455, 6.829, 10.438], [5.074, 10.205, 10.516], [2.523, 2.02, 11.082], [5.067, 7.062, 12.536], [2.501, 9.856, 12.812], [2.509, 4.594, 12.894], [5.075, 1.873, 13.057], [2.515, 1.763, 14.896], [5.062, 9.833, 14.733], [2.511, 7.207, 14.744], [5.067, 4.558, 14.821], [5.07, 1.802, 16.715], [2.51, 9.862, 16.733], [5.066, 7.193, 16.81], [2.512, 4.523, 16.754], [2.51, 1.814, 18.725], [5.063, 9.952, 18.63], [2.509, 7.158, 18.752], [5.064, 4.458, 18.733]]}, "structure_relaxed_in_r2scan": {"lattice_angstrom": [[5.11, 0.0, 0.0], [0.0, 10.84, 0.0], [1.278, 3.596, 33.801]], "species": ["Mg", "Mg", "Mg", "Mg", "Er", "Er", "Er", "Er", "N", "N", "N", "N", "N", "N", "B", "B", "B", "B", "B", "B", "N", "N", "B", "B", "N", "N", "N", "B", "B", "N", "B", "N", "B", "N", "N", "N", "N", "N", "B", "B", "B", "B", "B", "B", "B", "B", "N", "N", "N", "B", "N", "B", "N", "N", "B", "N", "N", "B", "N", "N", "N", "B", "B", "B", "N", "B", "N", "N", "N", "N", "N", "N", "B", "B", "B", "B", "B", "B", "N", "N", "N", "N", "N", "N", "B", "B", "B", "B", "B", "B", "N", "N", "N", "N", "N", "N", "B", "B", "B", "B", "B", "B", "N", "N", "N", "N", "N", "N", "B", "B", "B", "B", "B", "B", "N", "N", "N", "N", "N", "N", "B", "B", "B", "B", "B", "B", "N", "N", "N", "N", "N", "N", "B", "B", "B", "B", "B", "B", "N", "B", "N", "B", "B", "N", "N", "N", "B", "N", "B", "B", "N", "B", "N", "B", "N", "B", "N", "N", "B", "B", "B", "N", "B", "B", "N", "N", "B", "N", "N", "B", "B", "N", "N", "B", "B", "N", "N", "B", "B", "B", "N", "N", "N", "B", "B", "N", "B", "B", "N", "N", "N", "B", "Er", "Er", "Er", "Er", "Mg", "Mg", "Mg", "Mg", "Er", "Er", "Er", "Er", "Mg", "Mg", "Mg", "Mg", "Er", "Er", "Er", "Er"], "cartesian_positions_angstrom": [[1.275, 6.298, -13.531], [3.833, 3.586, -13.456], [3.831, 9.124, -13.219], [1.283, 0.836, -13.266], [3.829, 6.359, -11.689], [1.276, 3.567, -11.395], [1.276, 8.721, -10.534], [3.832, 1.142, -10.498], [2.474, 2.731, -9.672], [0.079, 2.732, -9.671], [2.579, 6.291, -9.634], [5.082, 6.291, -9.634], [5.03, 10.073, -9.637], [2.634, 10.072, -9.638], [3.832, 9.341, -9.396], [1.276, 5.584, -9.442], [1.276, 2.023, -9.315], [3.831, 5.594, -9.281], [2.56, 3.588, -8.379], [5.104, 3.59, -8.379], [3.831, 8.172, -8.326], [3.831, 4.491, -8.332], [5.096, 0.029, -8.297], [2.568, 0.028, -8.298], [1.278, 0.919, -8.295], [1.278, 4.54, -8.338], [1.277, 8.068, -8.283], [2.548, 7.285, -8.262], [0.006, 7.287, -8.26], [3.832, 0.861, -8.217], [3.832, 1.798, -7.056], [2.554, 2.724, -7.047], [1.277, 9.024, -7.044], [5.11, 2.723, -7.049], [2.539, 9.923, -7.018], [0.016, 9.923, -7.018], [2.566, 6.319, -7.023], [5.098, 6.322, -7.021], [1.277, 1.826, -7.007], [1.276, 5.426, -7.017], [3.832, 9.069, -6.994], [3.833, 5.423, -6.986], [2.555, 3.611, -5.762], [2.553, 0.005, -5.752], [-0.001, 3.61, -5.764], [0.001, 0.005, -5.752], [1.277, 0.912, -5.749], [1.276, 4.522, -5.757], [3.832, 8.134, -5.742], [-0.001, 7.233, -5.732], [3.832, 4.516, -5.752], [2.557, 7.23, -5.734], [1.278, 8.117, -5.74], [3.832, 0.907, -5.737], [3.832, 1.804, -4.473], [0.001, 2.714, -4.478], [2.553, 2.714, -4.478], [1.277, 1.807, -4.47], [5.108, 6.319, -4.469], [2.553, 9.94, -4.472], [5.112, 9.94, -4.472], [1.278, 9.033, -4.47], [3.833, 9.042, -4.462], [1.278, 5.419, -4.467], [2.556, 6.32, -4.469], [3.832, 5.416, -4.464], [3.832, 4.517, -3.194], [3.832, 8.13, -3.194], [3.832, 0.903, -3.194], [1.278, 4.517, -3.194], [1.278, 8.13, -3.194], [1.278, 0.903, -3.194], [0.0, 7.227, -3.194], [0.0, 0.0, -3.194], [0.0, 3.613, -3.194], [2.555, 7.227, -3.194], [2.555, 0.0, -3.194], [2.555, 3.613, -3.194], [0.0, 6.323, -1.916], [0.0, 9.936, -1.916], [0.0, 2.71, -1.916], [2.555, 6.323, -1.916], [2.555, 9.936, -1.916], [2.555, 2.71, -1.916], [1.278, 9.033, -1.916], [1.278, 1.807, -1.916], [1.278, 5.42, -1.916], [3.832, 9.033, -1.916], [3.832, 1.807, -1.916], [3.832, 5.42, -1.916], [1.278, 8.13, -0.639], [1.278, 0.903, -0.639], [1.278, 4.517, -0.639], [3.832, 8.13, -0.639], [3.832, 0.903, -0.639], [3.832, 4.517, -0.639], [2.555, 0.0, -0.639], [2.555, 3.613, -0.639], [2.555, 7.227, -0.639], [5.11, 0.0, -0.639], [5.11, 3.613, -0.639], [5.11, 7.227, -0.639], [2.555, 9.936, 0.639], [2.555, 2.71, 0.639], [2.555, 6.323, 0.639], [0.0, 9.936, 0.639], [0.0, 2.71, 0.639], [0.0, 6.323, 0.639], [3.832, 1.807, 0.639], [3.832, 5.42, 0.639], [3.832, 9.033, 0.639], [1.278, 1.807, 0.639], [1.278, 5.42, 0.639], [1.278, 9.033, 0.639], [3.832, 0.903, 1.916], [3.832, 4.517, 1.916], [3.832, 8.13, 1.916], [1.278, 0.903, 1.916], [1.278, 4.517, 1.916], [1.278, 8.13, 1.916], [0.0, 3.613, 1.916], [0.0, 7.227, 1.916], [0.0, 0.0, 1.916], [2.555, 3.613, 1.916], [2.555, 7.227, 1.916], [2.555, 0.0, 1.916], [0.0, 2.71, 3.194], [0.0, 6.323, 3.194], [0.0, 9.936, 3.194], [2.555, 2.71, 3.194], [2.555, 6.323, 3.194], [2.555, 9.936, 3.194], [1.278, 5.42, 3.194], [1.278, 9.033, 3.194], [1.278, 1.807, 3.194], [3.832, 5.42, 3.194], [3.832, 9.033, 3.194], [3.832, 1.807, 3.194], [3.832, 4.516, 4.466], [2.556, 7.225, 4.463], [1.273, 8.13, 4.469], [2.553, 0.005, 4.472], [-0.003, 0.006, 4.469], [1.277, 0.908, 4.478], [1.276, 4.516, 4.469], [3.833, 8.135, 4.471], [2.555, 3.613, 4.469], [3.829, 0.908, 4.478], [5.109, 3.613, 4.472], [-0.005, 7.227, 4.474], [2.551, 6.331, 5.72], [1.26, 9.049, 5.732], [5.103, 9.957, 5.739], [3.824, 5.422, 5.737], [2.551, 2.712, 5.75], [1.281, 5.418, 5.741], [5.104, 2.723, 5.76], [2.55, 9.944, 5.761], [1.267, 1.821, 5.765], [3.838, 9.038, 5.752], [3.834, 1.82, 5.764], [0.0, 6.316, 5.762], [2.55, 0.046, 7.005], [2.555, 7.236, 6.998], [3.823, 4.517, 7.006], [1.272, 4.508, 7.007], [2.551, 3.618, 7.012], [3.834, 8.103, 7.016], [1.268, 8.105, 7.013], [5.108, 0.022, 7.061], [5.102, 7.207, 7.031], [1.277, 0.935, 7.051], [3.824, 0.933, 7.057], [5.1, 3.612, 7.07], [1.236, 9.086, 8.169], [2.54, 6.358, 8.189], [0.009, 9.875, 8.206], [3.691, 5.407, 8.273], [1.391, 5.406, 8.263], [3.867, 9.012, 8.302], [2.544, 9.902, 8.309], [2.549, 2.824, 8.375], [5.103, 2.751, 8.376], [3.865, 1.876, 8.391], [1.233, 1.878, 8.389], [-0.004, 6.227, 8.446], [2.54, 0.196, 9.29], [2.543, 4.166, 9.362], [3.756, 0.886, 9.633], [1.337, 0.905, 9.626], [3.988, 8.278, 9.632], [5.122, 7.351, 9.673], [5.096, 4.42, 10.199], [2.484, 6.906, 10.345], [5.1, 10.178, 10.44], [2.547, 2.062, 11.014], [5.119, 7.093, 12.445], [2.538, 9.917, 12.84], [2.557, 4.616, 12.769], [5.108, 1.813, 13.015], [2.556, 1.762, 14.834], [5.102, 9.865, 14.701], [2.56, 7.206, 14.702], [5.122, 4.508, 14.676], [5.112, 1.811, 16.592], [2.547, 9.882, 16.581], [5.114, 7.158, 16.629], [2.564, 4.499, 16.608], [2.557, 1.751, 18.545], [5.107, 9.912, 18.375], [2.557, 7.186, 18.476], [5.118, 4.479, 18.506]]}}], "notes_on_the_results": {"notes": ["the relaxation of cell 1 stopped before it had settled, so those values aren't a fully relaxed interface's", "the search could add or remove atoms at the chemical potentials given, as if from a reservoir, and the interface energy includes what that gained; had the two crystals been their only source, with pure elements left over, the same cells would give 2.13 J/m², or less if those elements reacted in turn"]}, "run_times": ["structure search with the learned potential PET-MAD, 4 runs (111 to 223 atoms): 732 to 1,272 s each on 16 vCPUs (AMD EPYC).", "r²SCAN relaxation in our DFT code, 2 runs (212 atoms): 509 to 940 s each on 16 vCPUs (Intel Xeon).", "r²SCAN single point in our DFT code (212 atoms): 658 s on 16 vCPUs (AMD EPYC).", "r²SCAN single point in our DFT code (212 atoms): 170 s on 16 vCPUs (AMD EPYC)."]}